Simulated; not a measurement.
{"formula": "ThPdIn", "space_group": "P-62m", "property": "plasma frequency and Fermi velocity", "method": {"name": "r²SCAN", "program": "The DFT code and BoltzTraP2 26.3.1", "known_error": "In our tests on 28 metals, its plasma frequencies missed the measured ones by 13% in the median and were mostly too high, most of all in the magnets Fe and FeSn, at 1.7 and 2.6 times the measured."}, "notes": ["BoltzTraP2 interpolated the bands from 228 irreducible k-points. The sums over the Fermi surface are at 300 K, without spin–orbit coupling. The plasma frequency is Drude's, unscreened. All electrons are taken to have one mean free path λ, which isn't calculated. Correlations that make electrons heavier are left out."], "values": {"plasma_frequency_eV": 2.8, "rms_fermi_velocity_1e5_m_per_s": 3.8, "resistivity_times_mean_free_path_1e-16_ohm_m2": 25.6, "lowest_plasma_frequency_eV": 2.36, "highest_plasma_frequency_eV": 3.51, "resistivity_times_mean_free_path_along_best_axis_1e-16_ohm_m2": 16.5, "resistivity_times_mean_free_path_along_worst_axis_1e-16_ohm_m2": 35.4}, "structure": {"cell": {"a": 7.576, "c": 4.224}, "sites": [["Th", "3f", 0.416, 0, 0], ["Pd", "1a", 0, 0, 0], ["Pd", "2d", "1/3", "2/3", 0.5], ["In", "3g", 0.7544, 0, 0.5]], "relaxed_in": "r²SCAN", "starting_structure": "a calculated one from the Open Quantum Materials Database"}, "ground_state": {"method": "r²SCAN", "program": "dft", "energy_above_hull_meV_per_atom": 0, "magnetic_order": "none"}, "notes_on_the_results": {"notes": ["The plasma frequency is 2.36 eV in the ab plane and 3.51 along c, with a root mean square of 2.80. On their own k-mesh, these sums have 0.48 states per eV and atom at the Fermi level.", "The resistivity times λ is 35.4 × 10⁻¹⁶ Ω m² in the ab plane and 16.5 along c, with a harmonic mean of 25.6."]}, "run_times": {"this_property": ["r²SCAN single point with band energies (9 atoms, 243 k-points, bands at 42 k-points): 30 s on 4 vCPUs (AMD EPYC).", "r²SCAN single point with band energies, 4 runs (9 atoms, 243 k-points): from 17 s (bands at 108 k-points) to 33 s (bands at 320 k-points) on 16 vCPUs (AMD EPYC), summing to 1.7 min.", "BoltzTraP2, band interpolation and Boltzmann transport, 3 runs (9 atoms): from 3 s (6 bands, 108 irreducible k-points) to 4 s (7 bands, 228 irreducible k-points) on 4 vCPUs (AMD EPYC), summing to 11 s.", "Together these used 30 vCPU-minutes."]}}